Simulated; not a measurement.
{"formula": "MgIn2Ga2", "space_group": "P4/mbm", "property": "Bader charges", "method": {"name": "r²SCAN, with Bader's analysis of the density", "program": "our DFT code", "known_error": "In our tests on over 100 crystals, our DFT code's and VASP's mean charges of an element differed by 0.01 e in the median, and by about 0.3 e at most, in perchlorates, where our DFT code's match a calculation with all the electrons."}, "notes": ["A Bader charge is not an oxidation state: in a salt it's usually smaller, and in an alloy it also counts how the atoms share the space.", "Our own script averages the atoms' charges, and gives any maximum of the density on a bond between two like atoms of a non-metal or metalloid to those atoms.", "Electrons between the atoms, as in an electride, count as an atom's unless the density has a maximum there."], "values": {"mean_charges_e": {"Mg": 1.46, "In": -0.03, "Ga": -0.7}, "mean_basin_volumes_Å3": {"Mg": 8.5, "In": 26.6, "Ga": 24.1}}, "structure": {"cell": {"a": 7.305, "c": 4.121}, "sites": [["Mg", "2a", 0, 0, 0], ["In", "4h", 0.1802, 0.6802, 0.5], ["Ga", "4g", 0.3756, 0.8756, 0]], "relaxed_in": "r²SCAN", "starting_structure": "a calculated one from the Alexandria database"}, "ground_state": {"method": "r²SCAN", "program": "our DFT code", "energy_above_hull_meV_per_atom": 98, "magnetic_order": "none"}, "run_times": {"this_property": ["Our DFT code, r²SCAN single point with Bader charges (10 atoms, 384 k-points): 33 s on 4 vCPUs (Intel Xeon)."]}}